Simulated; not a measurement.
{"guest": "O", "face": "RhAl(110)", "about": "O on the face and between the atoms under it. That bears on whether it gathers at the face of a growing film of RhAl, or is buried in it. The face was cut from the crystal with a = 2.99 Å, with Al and Rh outermost.", "coverage": "1 O atom in the cell, or 1.3 on each nm²", "method": "Plane-wave PAW DFT in VASP 6.6.1, with its usual datasets at 450 eV. rev-vdW-DF2 made the structures, from the proposals of the learned potential PET-MAD. RPBE, BEEF-vdW and r²SCAN+rVV10 are single points on those, with all lengths scaled to each one's own lattice. The face is an ideal one, in a small cell with no other defect, and energies are electronic unless they say otherwise. The slab is Al36Rh36, 10.7 Å thick with its lowest 24 atoms held, in a cell of 0.76 nm² by 24.1 Å. Its k-mesh is 3×3 for structures and 4×4 shifted for energies, which are extrapolated from a Gaussian smearing of 0.2 eV, and have a dipole correction. The slab's runs have no spin, and each state was tested for a magnet from one start in rev-vdW-DF2. Against rev-vdW-DF2's, lengths are +1.1% in RPBE, +0.7% in BEEF-vdW, -0.5% in r²SCAN+rVV10. A depth is measured from the surface that a ball of radius 4 Å traces as it rolls over the film's nuclei. An atom is on the face where that is negative, shallow down to 2.15 Å, and deep from there to 4.3 Å.", "search": "PET-MAD relaxed 151 starts of the atom, on the face and under it, and found 7 minima that leave the other atoms on their sites. DFT relaxed the lowest few of each zone, and also started in up to three shallow holes where PET-MAD has no minimum. A zone's state is the lowest that ended there. Any structure in which whole planes of the film had slid was set aside, even if lower, since these values are for the unfaulted film. PET-MAD then tried 3 bands between near minima, and 48 pushes of the atom. A top is the highest saddle that DFT converged on the lowest route that was found between two states, and was followed down on both sides. A route may begin at any site on the face whose depth is less than −0.8 Å, since moves along the face are taken to be easier. A lower state or route may exist, and a hop this near the face needn't have the bulk's barrier. Last, as a test, each buried state with a film atom over 0.6 Å off its clean site was shaken at random, by about 0.08 Å an atom, and relaxed again. One such shake can miss an unstable state.", "known_errors": ["Our check against measurements, mostly quoted ones, had only lone atoms in pure metals, with no halogen and only two on a lattice site. It added the interstitials' zero-point energies. For the deepest H's energy against the enthalpy of solution in the bulk, in 14 cases (H), rev-vdW-DF2 was off by a mean 0.11 eV (24% of their mean size), and by 21% in the changes between them, which met our mark. The first figure is 42% in RPBE, 52% in BEEF-vdW and 23% in r²SCAN+rVV10. For the face's state against the deepest, beside the enthalpy of segregation, in 15 cases (C, S, Si and H), rev-vdW-DF2 was off by a mean 0.29 eV (23% of their mean size), and by 56% in the changes between them, which missed our mark. The first figure is 25% in RPBE, 25% in BEEF-vdW and 30% in r²SCAN+rVV10. Those on a lattice site were off by 0.70 eV (50%) and 0.75 eV (79%), against measurements that we had marked beforehand as weak.", "For the barriers against measured ones, most of which are of diffusion in the bulk and were set beside the inner hop's, in 15 cases (C, H, N and O), rev-vdW-DF2 was off by a mean 0.24 eV (18% of their mean size), and by 34% in the changes between them, which missed our mark. The first figure is 17% in RPBE, 19% in BEEF-vdW and 19% in r²SCAN+rVV10.", "In random samples, the differences between a case's states and tops moved by a mean 0.01 eV (1% of their mean size) and at most 0.10 eV, in 174 cases, with two more k-points each way in rev-vdW-DF2. Lone atoms' formation energies then moved by a mean 0.01 eV (1% of their mean size) and at most 0.14 eV, in 171 cases. The Bader charges' grid wasn't tested.", "Our DFT code, a second code with its own datasets, differed on the energies between states and tops by a mean 0.02 eV (1% of their mean size) and at most 0.14 eV, in 122 cases, and in r²SCAN+rVV10 by a mean 0.02 eV (1% of their mean size) and at most 0.15 eV, in 122 cases. It didn't repeat the formation energies.", "On lattice sites, a larger slab moved those differences in rev-vdW-DF2 by a mean 0.11 eV (13% of their mean size) and at most 0.53 eV, in 18 cases, and the formation energies by a mean 0.09 eV (5% of their mean size) and at most 0.59 eV, in 20 cases.", "Between the atoms, a larger slab moved those differences in rev-vdW-DF2 by a mean 0.08 eV (4% of their mean size) and at most 0.37 eV, in 9 cases, and the formation energies by a mean 0.05 eV (4% of their mean size) and at most 0.20 eV, in 9 cases.", "With three times the starts, on the same potential, 1 of 119 states and 1 of 15 tops were new or over 0.05 eV lower."], "states": {"on the face": {"formation_energy_eV": {"from": "H2O less H2, in the gas", "rev-vdW-DF2": -0.63, "RPBE": -0.28, "BEEF-vdW": -0.6, "r²SCAN+rVV10": -0.68, "range": "0.40 eV, 73% of their mean size", "signs": "agree"}, "in_rev-vdW-DF2": {"depth_Å": -1.3, "height_over_the_clean_face's_outermost_atoms_Å": 1.03, "nearest_neighbours_Å": {"Al": [1.81, 1.81]}, "bader_charge_e": -1.44, "largest_move_of_a_film_atom_Å": 0.13, "strain_energy_of_the_film_without_its_guests_on_the_structures_mesh_eV": 0.15, "wavenumbers_cm-1": "158 441 529", "it_and_its_neighbours_Å": "O 0.00 0.00 1.03; Al -0.81 1.29 0.06; Al 0.19 -1.51 0.06"}}, "shallow": {"formation_energy_eV": {"from": "H2O less H2, in the gas", "rev-vdW-DF2": 2.64, "RPBE": 3.06, "BEEF-vdW": 2.69, "r²SCAN+rVV10": 2.87, "range": "0.42 eV, 15% of their mean size", "signs": "agree"}, "energy_over_that_on_the_face_eV": {"rev-vdW-DF2": 3.26, "RPBE": 3.33, "BEEF-vdW": 3.28, "r²SCAN+rVV10": 3.55, "range": "0.29 eV, 9% of their mean size", "signs": "agree"}, "in_rev-vdW-DF2": {"depth_Å": 1.76, "height_over_the_clean_face's_outermost_atoms_Å": -1.44, "nearest_neighbours_Å": {"Al": [1.8, 1.8], "Rh": [2.03]}, "bader_charge_e": -1.36, "largest_move_of_a_film_atom_Å": 0.79, "strain_energy_of_the_film_without_its_guests_on_the_structures_mesh_eV": 2.01, "wavenumbers_cm-1": "89 485 645", "it_and_its_neighbours_Å": "O 0.00 0.00 -1.44; Al 0.54 -1.56 -2.17; Al -0.55 1.55 -2.17; Rh -0.01 0.00 0.60"}}, "deep": {"formation_energy_eV": {"from": "H2O less H2, in the gas", "rev-vdW-DF2": 2.74, "RPBE": 3.24, "BEEF-vdW": 2.92, "r²SCAN+rVV10": 3.05, "range": "0.50 eV, 17% of their mean size", "signs": "agree"}, "energy_over_that_on_the_face_eV": {"rev-vdW-DF2": 3.37, "RPBE": 3.52, "BEEF-vdW": 3.52, "r²SCAN+rVV10": 3.73, "range": "0.36 eV, 10% of their mean size", "signs": "agree"}, "in_rev-vdW-DF2": {"depth_Å": 2.6, "height_over_the_clean_face's_outermost_atoms_Å": -2.75, "nearest_neighbours_Å": {"Al": [1.82, 1.82], "Rh": [2.03, 2.03]}, "bader_charge_e": -1.44, "largest_move_of_a_film_atom_Å": 0.54, "strain_energy_of_the_film_without_its_guests_on_the_structures_mesh_eV": 1.78, "wavenumbers_cm-1": "377 524 605", "it_and_its_neighbours_Å": "O 0.00 0.00 -2.75; Al 1.09 -1.26 -2.03; Al 0.05 1.68 -2.03; Rh -1.72 -0.61 -1.87; Rh 0.78 0.28 -4.60"}}}, "barriers": {"rates": "By transition-state theory for one atom, at kT/h over the highest in free energy of the top and the two states, with no tunnelling or count of equivalent paths. Only that atom vibrates, harmonically and as in rev-vdW-DF2, with modes under 50 cm⁻¹ raised to that. At a top it has the two modes across its own motion.", "°C": [200, 300, 400], "from the face to the shallow state": {"route": "PET-MAD's route has 1 saddle.", "inward": {"barrier_eV": {"rev-vdW-DF2": 3.32, "RPBE": 3.43, "BEEF-vdW": 3.39, "r²SCAN+rVV10": 3.68, "range": "0.36 eV, 10% of their mean size"}, "rev-vdW-DF2_zero_point_change_to_the_top_eV": -0.01, "rev-vdW-DF2_prefactor_at_300_°C_per_s": "3.8e+12", "log10_rate_constant_per_s": {"rev-vdW-DF2": [-22.7, -16.6, -12.2], "RPBE": [-23.9, -17.5, -13.0], "BEEF-vdW": [-23.5, -17.2, -12.7], "r²SCAN+rVV10": [-26.5, -19.7, -14.9], "range": [3.8, 3.1, 2.7]}}, "outward": {"barrier_eV": {"rev-vdW-DF2": 0.06, "RPBE": 0.1, "BEEF-vdW": 0.11, "r²SCAN+rVV10": 0.13, "range": "0.07 eV, of values near zero"}, "rev-vdW-DF2_zero_point_change_to_the_top_eV": -0.01, "rev-vdW-DF2_prefactor_at_300_°C_per_s": "2.7e+12", "log10_rate_constant_per_s": {"rev-vdW-DF2": [12.0, 12.0, 12.1], "RPBE": [11.5, 11.7, 11.8], "BEEF-vdW": [11.4, 11.6, 11.7], "r²SCAN+rVV10": [11.2, 11.4, 11.6], "range": [0.8, 0.6, 0.5]}}, "top_in_rev-vdW-DF2": {"depth_Å": 1.31, "height_over_the_clean_face's_outermost_atoms_Å": -1.33, "nearest_neighbours_Å": {"Al": [1.84, 1.84], "Rh": [2.06, 2.07]}, "bader_charge_e": -1.44, "largest_move_of_a_film_atom_Å": 0.8, "strain_energy_of_the_film_without_its_guests_on_the_structures_mesh_eV": 1.93, "wavenumbers_cm-1": "481 507", "it_and_its_neighbours_Å": "O 0.00 0.00 -1.33; Al -1.10 1.24 -2.13; Al -0.06 -1.66 -2.12; Rh -0.95 -0.34 0.47; Rh 1.64 0.57 -2.45"}, "minima_on_its_two_sides_in_rev-vdW-DF2": {"outer": {"is": "on the face", "depth_Å": -1.3, "eV_against_the_top_on_the_structures_mesh": -3.35}, "inner": {"is": "shallow", "depth_Å": 1.68, "eV_against_the_top_on_the_structures_mesh": -0.05}}}, "from the shallow state to the deep state": {"route": "PET-MAD's route has 1 saddle.", "inward": {"barrier_eV": {"rev-vdW-DF2": 0.38, "RPBE": 0.4, "BEEF-vdW": 0.38, "r²SCAN+rVV10": 0.4, "range": "0.02 eV, 5% of their mean size"}, "rev-vdW-DF2_zero_point_change_to_the_top_eV": -0.01, "rev-vdW-DF2_prefactor_at_300_°C_per_s": "3.3e+12", "log10_rate_constant_per_s": {"rev-vdW-DF2": [8.6, 9.3, 9.8], "RPBE": [8.4, 9.1, 9.7], "BEEF-vdW": [8.6, 9.3, 9.8], "r²SCAN+rVV10": [8.4, 9.1, 9.6], "range": [0.2, 0.2, 0.2]}}, "outward": {"barrier_eV": {"rev-vdW-DF2": 0.27, "RPBE": 0.21, "BEEF-vdW": 0.15, "r²SCAN+rVV10": 0.23, "range": "0.12 eV, 56% of their mean size"}, "rev-vdW-DF2_zero_point_change_to_the_top_eV": -0.03, "rev-vdW-DF2_prefactor_at_300_°C_per_s": "1.0e+13", "log10_rate_constant_per_s": {"rev-vdW-DF2": [10.4, 10.9, 11.2], "RPBE": [11.0, 11.4, 11.7], "BEEF-vdW": [11.7, 12.0, 12.2], "r²SCAN+rVV10": [10.9, 11.3, 11.6], "range": [1.3, 1.1, 1.0]}}, "top_in_rev-vdW-DF2": {"depth_Å": 2.2, "height_over_the_clean_face's_outermost_atoms_Å": -2.21, "nearest_neighbours_Å": {"Al": [1.75, 1.75]}, "bader_charge_e": -1.43, "largest_move_of_a_film_atom_Å": 0.33, "strain_energy_of_the_film_without_its_guests_on_the_structures_mesh_eV": 1.57, "wavenumbers_cm-1": "260 769", "it_and_its_neighbours_Å": "O 0.00 0.00 -2.21; Al -0.56 1.65 -2.06; Al 0.59 -1.64 -2.06"}, "minima_on_its_two_sides_in_rev-vdW-DF2": {"outer": {"is": "shallow", "depth_Å": 1.75, "eV_against_the_top_on_the_structures_mesh": -0.37}, "inner": {"is": "deep", "depth_Å": 2.59, "eV_against_the_top_on_the_structures_mesh": -0.26}}}}, "run_times": ["rev-vdW-DF2 single points on a crystal at several volumes in VASP (2 atoms): 419 s on 16 vCPUs (AMD EPYC).", "RPBE single points on a crystal at several volumes in VASP (2 atoms): 27 s on 16 vCPUs (AMD EPYC).", "BEEF-vdW single points on a crystal at several volumes in VASP (2 atoms): 402 s on 16 vCPUs (AMD EPYC).", "r²SCAN+rVV10 single points on a crystal at several volumes in VASP (2 atoms): 111 s on 16 vCPUs (AMD EPYC).", "a search with the learned potential PET-MAD, 6 runs (72 to 73 atoms): 16 to 846 s each on 16 vCPUs (AMD EPYC, Intel Xeon).", "rev-vdW-DF2 relaxation of a slab in VASP, with the learned potential PET-MAD choosing the steps, 12 runs (72 to 73 atoms): 578 to 4,835 s each on 16 vCPUs (AMD EPYC).", "rev-vdW-DF2 single point on a slab in VASP, with Bader's charges by critic2, 8 runs (72 to 73 atoms): 408 to 990 s each on 16 vCPUs (AMD EPYC, Intel Xeon).", "RPBE, BEEF-vdW and r²SCAN+rVV10 single points on a slab in VASP, 5 runs (72 to 73 atoms): 3,312 to 4,350 s each on 16 vCPUs (AMD EPYC, Intel Xeon).", "rev-vdW-DF2 test for spin in VASP (72 atoms): 9,857 s on 16 vCPUs (AMD EPYC).", "rev-vdW-DF2 test for spin, force constants of a guest, and single point without it in VASP, 6 runs (73 atoms): 3,534 to 15,642 s each on 16 vCPUs (AMD EPYC, Intel Xeon).", "rev-vdW-DF2 search for a saddle in VASP, with the learned potential PET-MAD choosing the steps, 2 runs (73 atoms): 1,604 to 2,007 s each on 16 vCPUs (AMD EPYC).", "rev-vdW-DF2 relaxations from a saddle's two sides in VASP, with the learned potential PET-MAD choosing the steps, 2 runs (73 atoms): 3,104 to 4,280 s each on 16 vCPUs (AMD EPYC).", "rev-vdW-DF2 band between two minima in VASP, with the learned potential PET-MAD choosing the steps (73 atoms): 10,139 s on 32 vCPUs (AMD EPYC).", "RPBE, BEEF-vdW and r²SCAN+rVV10 single points on a slab in VASP (73 atoms): 3,074 s on 32 vCPUs (Intel Xeon).", "rev-vdW-DF2 relaxation of a molecule, and its single points in four functionals, in VASP, 2 runs (2 to 3 atoms): 132 to 209 s each on 16 vCPUs (AMD EPYC)."]}